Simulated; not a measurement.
{"formula": "La2Pd3Al4Sn", "space_group": "P-4m2", "property": "Bader charges", "method": {"name": "r²SCAN, with Bader's analysis of the density", "program": "our DFT code", "known_error": "In our tests on over 100 crystals, our DFT code's and VASP's mean charges of an element differed by 0.01 e in the median, and by about 0.3 e at most, in perchlorates, where our DFT code's match a calculation with all the electrons."}, "notes": ["Sites are numbered by element in the order of the structure's list, and are given only where an element's atoms differ by 0.05 e or more.", "A Bader charge is not an oxidation state: in a salt it's usually smaller, and in an alloy it also counts how the atoms share the space.", "Our own script averages the atoms' charges, and gives any maximum of the density on a bond between two like atoms of a non-metal or metalloid to those atoms.", "Electrons between the atoms, as in an electride, count as an atom's unless the density has a maximum there.", "The values leave out spin–orbit coupling."], "structure": {"cell": {"a": 4.39, "c": 10.694}, "sites": [["La", "2g", 0, 0.5, 0.2582], ["Pd", "1a", 0, 0, 0], ["Pd", "2g", 0, 0.5, 0.621], ["Al", "1c", 0.5, 0.5, 0.5], ["Al", "1d", 0, 0, 0.5], ["Al", "2g", 0, 0.5, 0.8513], ["Sn", "1b", 0.5, 0.5, 0]], "relaxed_in": "r²SCAN", "starting_structure": "a calculated one from the Alexandria database"}, "values": {"mean_charges_e": {"La": 1.51, "Pd": -2.28, "Al": 1.24, "Sn": -1.17}, "charges_of_unlike_sites_e": {"Pd1": -1.43, "Pd2": -2.7, "Al1": 1.37, "Al2": 1.36, "Al3": 1.12}, "mean_basin_volumes_Å3": {"La": 22.6, "Pd": 29.3, "Al": 11.1, "Sn": 28.9}}, "ground_state": {"method": "r²SCAN", "program": "our DFT code", "energy_above_hull_meV_per_atom": 87, "magnetic_order": "none"}, "run_times": {"this_property": ["Our DFT code, r²SCAN single point with Bader charges (10 atoms, 432 k-points): 38 s on 4 vCPUs (Intel Xeon)."]}}